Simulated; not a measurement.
{"fragment": "I", "formula": "I", "covered_by": "I*, 8 in the cell, or 6.9 a nm²", "face": "NiSi₂(111)", "about": "Part of a network of reactions for the thermal atomic layer deposition of NiSi2 on itself. The slab was cut from the crystal at rev-vdW-DF2's lattice (a = 5.437 Å), and is 10.9 Å thick, with its lowest 50% of atoms held and Si outermost. In rev-vdW-DF2 it had the lowest surface energy of 18 endings of 9 low-index faces that aren't polar, each in its smallest cell, at chemical potentials midway between those of the film's equilibria with its two neighbouring solids. In rev-vdW-DF2's tests of this slab with Cl, CO and an adatom, a finer k-mesh than the energies' moved an energy of adsorption by up to 0.02 eV (2.5%), a wider cell (where the site was the same) by 0.009 eV (1.1%), and more held layers by 0.01 eV (1.2%), where the percentages are of those energies' mean size.", "method": "Plane-wave PAW DFT in our DFT code. rev-vdW-DF2 made the structures and vibrations, from starts that learned potentials proposed, and r²SCAN+rVV10, optB88-vdW and RPBE are single points on those structures. optB88-vdW is close kin to rev-vdW-DF2, so their agreement shows little. RPBE has no dispersion, so it binds large fragments too weakly, to the slab and to each other. A star marks what is adsorbed. Energies are electronic, with no zero-point energy unless they say so. PET-MAD ran with D3 dispersion. The slab is Ni36Si72, with its lowest 54 atoms held, in a cell of 1.15 nm² by 27.5 Å, with a dipole correction. Its k-mesh is 2×2 shifted for structures and 3×3 shifted for energies, which are extrapolated from a Gaussian smearing of 0.2 eV. Each energy had a search for lower electronic states. rev-vdW-DF2's also tested for a magnet, and the other methods have spin only where it found one. In a bond or a structure the slab's atoms are marked (s) and the layer's (l), and z is from the slab's highest atom under the layer alone. Atoms count as bonded within 1.22 times the sum of their covalent radii plus 0.1 Å, and hollows of different stacking aren't told apart. Wavenumbers are with the slab held still, so by the reduced mass the stretch of a bond to one of its atoms is too low, by up to about half where that atom is much the lighter. The layer is held still too, so the stretch of a heavy atom's bond to one of its light atoms can be several times too low. The layer's copies are spectators, and whatever the equation names is added to them. Every structure has that same count, which stay whole on the slab but are arranged anew, and its energy is taken against the layer alone, as its own search arranged it, which needn't be the lowest way. What is added can squeeze the spectators into the rest of a small cell, which can cost more than on a wide face at this coverage. Only a metal atom that is added, bare or in a complex, may bond to spectators, and not if one of its ligands is their like. Any other bond to one counts as another species, and so as another step. Whether such a layer would form, or last at a process's temperature, isn't tested here.", "the_layer_alone_in_rev-vdW-DF2": {"copies_by_their_bonds": {"I to 1 Si": 8}}, "known_errors": ["Against 9 binding energies of H, O and small molecules on Ru, Rh and Ir, derived from measurements, the mean absolute error was 0.33 eV (29% of the mean size) in rev-vdW-DF2, 0.49 (43%) in r²SCAN+rVV10, 0.33 (29%) in optB88-vdW and 0.29 (25%) in RPBE. In rev-vdW-DF2, all of them were too strong. RPBE's error is mostly that of NH₃ and two alkanes, which it binds too weakly or not at all. In rev-vdW-DF2, 7 differences between them of over 0.2 eV (0.61 on average) were 25% off, and 100% had the right sign. So rev-vdW-DF2 missed our pass mark (0.2 eV and 25%, with differences under 50% off and 85% right in sign). Trends between faces are barely tested. No measured case had a halogen, a precursor or a large ligand, or was on Mo or a compound.", "That check is of clean faces. Among spectators only two values were checked, water's binding among O on Ru and CO's barrier to burning among O on Rh (with 0.44 of a layer, against the measured 0.5), and the mean absolute error was 0.18 eV (20% of the mean size) in rev-vdW-DF2, 0.33 (37%) in r²SCAN+rVV10, 0.18 (21%) in optB88-vdW and 0.27 (30%) in RPBE. These are too few for a pass.", "A lower arrangement may exist. A fragment that is no step's reactant has seldom had such a start.", "Of 161 random states and tops on covered faces, a search twice as long from another seed found one lower by over 0.1 eV for 29 (18%), by 1.12 eV at most, and only a higher one for 25. It found one for 1 of the 2 that had none.", "In 14 random cases with no spin in the narrower cells, VASP's r²SCAN+rVV10 gave the saddles' heights over their two ends within 0.008 eV of this program's on average (1.0% of their mean size), and 0.04 eV at worst."], "search": "The learned potential PET-MAD relaxed 65 starts, and then 32 changes to the lowest. Some were set aside, as it bonded to a spectator (8 starts). Another learned potential relaxed the lowest again. DFT relaxed 1 of the proposed structures.", "reaction": "I(g) → I*", "its_energy_eV": {"covered": {"rev-vdW-DF2": -2.05, "r²SCAN+rVV10": -2.12, "optB88-vdW": -2.05, "RPBE": -1.17, "range": "0.95 eV, 51% of their mean size (0.07 eV without RPBE)", "signs": "agree"}, "clean": {"rev-vdW-DF2": -2.51, "r²SCAN+rVV10": -2.59, "optB88-vdW": -2.53, "RPBE": -2.07}}, "rise_from_the_clean_face_eV": {"rev-vdW-DF2": 0.47, "r²SCAN+rVV10": 0.46, "optB88-vdW": 0.48, "RPBE": 0.89, "range": "0.43 eV, 75% of their mean size (0.02 eV without RPBE)", "signs": "agree"}, "in_rev-vdW-DF2": {"bonded": "I to 1 Si", "bonded_on_the_clean_face": "I to 1 Si", "bonds_to_the_slab_Å": {"I1–Si(s)": [2.47]}, "bader_charge_e": -0.38, "work_function_eV": {"the_layer_alone": 4.98, "with_it": 4.91}, "to_the_nearest_spectators_Å": ["I1–I(l) 3.84", "I1–I(l) 3.84", "I1–I(l) 3.84"], "structure_Å": "I1 0.00 0.00 2.46; Si(s) 0.01 0.00 -0.01; I(l) 1.92 3.33 2.46; I(l) -1.92 3.33 2.46; I(l) 1.92 -3.33 2.46"}, "run_times": ["a search for a fragment's layers with the learned potential PET-MAD (119 atoms): 1,634 s on 16 vCPUs (AMD EPYC).", "anneals by molecular dynamics, and relaxations with a learned potential, and not DFT, 2 runs (116 to 117 atoms): 94 to 122 s each on one shared H100.", "relaxations with a learned potential, and not DFT, 3 runs (116 to 117 atoms): 1 s each on one shared H100.", "rev-vdW-DF2 relaxation of a slab in our DFT code, 3 runs (116 to 117 atoms): 86 to 210 s each on 16 vCPUs (AMD EPYC, Intel Xeon).", "rev-vdW-DF2 single point on a slab in our DFT code, with a search for lower electronic states, 4 runs (116 to 117 atoms): 65 to 700 s each on 16 vCPUs (AMD EPYC, Intel Xeon).", "a search for a fragment's poses with the learned potential PET-MAD (109 atoms): 81 s on 16 vCPUs (Intel Xeon).", "a search for a fragment's poses among spectators with the learned potential PET-MAD (117 atoms): 345 s on 16 vCPUs (Intel Xeon).", "r²SCAN+rVV10 single point on a slab in our DFT code, with a search for lower electronic states, 2 runs (116 to 117 atoms): 182 to 238 s each on 16 vCPUs (AMD EPYC).", "optB88-vdW single point on a slab in our DFT code, with a search for lower electronic states, 2 runs (116 to 117 atoms): 57 to 79 s each on 16 vCPUs (AMD EPYC).", "RPBE single point on a slab in our DFT code, with a search for lower electronic states, 2 runs (116 to 117 atoms): 80 to 93 s each on 16 vCPUs (AMD EPYC, Intel Xeon).", "rev-vdW-DF2 force constants of an adsorbate by finite differences in our DFT code (117 atoms): 210 s on 16 vCPUs (Intel Xeon)."]}